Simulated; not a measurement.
{"formula": "YGa3(BO3)4", "space_group": "R32", "property": "electric field gradients and quadrupole couplings", "method": {"name": "r²SCAN", "program": "dft", "known_error": "In our tests on 74 crystals, 83 quadrupole couplings of various elements lay typically 10% from the measured ones, and within 25% four times in five, though small ones can be far off."}, "notes": ["The gradients are for atoms at rest. Vzz is the tensor's principal value of largest size. A coupling is the size of eQVzz/h, for the isotope's tabulated quadrupole moment Q (Stone, IAEA, INDC(NDS)-0833, 2021). A site's number counts its element's sites in the structure's order.", "The remaining notes are on the crystal's structure and ground state.", "The gap in r²SCAN is typically 20 to 30% too narrow, by our tests."], "caution": "Some of these results are doubtful; see the notes after them.", "structure": {"cell": {"a": 9.45, "c": 7.433}, "sites": [["Y", "3a", 0, 0, 0], ["Ga", "9d", 0.5511, 0, 0], ["B", "3b", 0, 0, 0.5], ["B", "9e", 0.4465, 0, 0.5], ["O", "9e", 0.5919, 0, 0.5], ["O", "9e", 0.8543, 0, 0.5], ["O", "18f", 0.0272, 0.2123, 0.1832]], "relaxed_in": "r²SCAN", "starting_structure": "a calculated one from the Materials Project"}, "values": {"sites": {"Y": {"Vzz_1e21_V_per_m2": -4.82, "asymmetry": 0.0}, "Ga": {"Vzz_1e21_V_per_m2": -1.26, "asymmetry": 0.0, "Vzz_axis": "at 45° to its shortest bond (to O)", "isotope": "69Ga", "quadrupole_coupling_size_MHz": 5.19, "highest_NQR_line_MHz": 2.6}, "B1": {"Vzz_1e21_V_per_m2": 2.87, "asymmetry": 0.0, "isotope": "11B", "quadrupole_coupling_size_MHz": 2.82, "highest_NQR_line_MHz": 1.41}, "B2": {"Vzz_1e21_V_per_m2": 2.79, "asymmetry": 0.05, "isotope": "11B", "quadrupole_coupling_size_MHz": 2.74, "highest_NQR_line_MHz": 1.37}, "O1": {"Vzz_1e21_V_per_m2": -7.06, "asymmetry": 0.56, "isotope": "17O", "quadrupole_coupling_size_MHz": 4.37, "highest_NQR_line_MHz": 1.24}, "O2": {"Vzz_1e21_V_per_m2": -9.33, "asymmetry": 0.37, "isotope": "17O", "quadrupole_coupling_size_MHz": 5.78, "highest_NQR_line_MHz": 1.69}, "O3": {"Vzz_1e21_V_per_m2": -7.11, "asymmetry": 0.84, "isotope": "17O", "quadrupole_coupling_size_MHz": 4.4, "highest_NQR_line_MHz": 1.19}}}, "ground_state": {"method": "r²SCAN", "program": "dft", "energy_above_hull_meV_per_atom": 5, "magnetic_order": "none"}, "notes_on_the_results": {"notes": ["Among the atoms of Ga, Vzz lies along 3 different directions.", "By Löwdin's projections, Ga's p orbital along the axis of Vzz holds 0.43 electrons, and the two across it 0.40 each on average. These counts move charge from anions to cations, so they compare only between sites with like neighbours, and to about 0.03 electron. In our tests an imbalance of under 0.2 electron followed the gradient poorly.", "Where the asymmetry is near 1, Vzz's sign and axis say little."]}, "run_times": {"this_property": ["r²SCAN single point with electric field gradients (20 atoms, 208 k-points): 24 s on 4 vCPUs (AMD EPYC).", "r²SCAN single point (20 atoms, 208 k-points): 50 s on 4 vCPUs (AMD EPYC).", "Together these used 4.9 vCPU-minutes."]}}